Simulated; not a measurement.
{"formula": "K2UI4Br2", "space_group": "C2/m", "property": "magnetic ground state among collinear orders", "method": {"name": "r²SCAN+U (U = 1 eV on uranium)", "program": "dft", "known_error": "On oxides and halides of Ce and uranium we have tested it on only two measured magnets, which are too few to give its error."}, "notes": ["The moments are spins alone, and a site's is that within a sphere whose radius is about 0.4 of its atom's shortest bond.", "The values with spin–orbit coupling rest on a further run, with no atom moved and the spins started along c. All the others leave it out. A small change in an actinide's spin doesn't show that the coupling matters little.", "The moments on uranium are the spins alone, without the orbital moment, which opposes the spin and is usually as large or larger. The real moments on uranium, and their order, may be quite different, or they may vanish.", "In our tests on UO₂, CeO₂ and CeF₃, the gap in r²SCAN+U was about 1 to 3 eV too narrow (against the measured gaps in Chen and Kaltsoyannis, J. Phys. Chem. C 126, 11426, 2022; Lukens et al., Chemical Science, 2023; and Itoh et al., Journal of Luminescence, 2009).", "With spin–orbit coupling a gap in r²SCAN+U is usually too narrow, so it needn't be nearer the real one than the gap without."], "caution": "Some of these results are doubtful; see the notes after them.", "structure": {"cell": {"a": 13.666, "b": 8.374, "c": 8.329, "beta": 125.7}, "sites": [["K", "4i", 0.2403, 0, 0.7403], ["U", "2a", 0, 0, 0], ["I", "8j", 0.0497, 0.2525, 0.3003], ["Br", "4i", 0.24, 0, 0.1402]], "relaxed_in": "r²SCAN+U (U = 1 eV on uranium)", "starting_structure": "a calculated one, made by putting other elements into a structure from the Materials Project or the Crystallography Open Database and relaxing it with the learned potential PET-OMat"}, "values": {"magnetic_order": "antiferromagnetic", "kind_of_order_is_decided_in_this_method": false, "net_moment_μB_per_formula_unit": 0.0, "site_moments_μB": {"U": [1.99, -1.99], "Br": [0.03, -0.03]}, "with_spin_orbit": {"sizes_of_spin_moments_μB": {"U": 1.88}}, "without_it_on_the_same_k_points": {"sizes_of_spin_moments_μB": {"U": 1.99}}, "list_of_orders": [{"order": "the ground state's order (spins opposed in half of the U–U pairs at 8.01 Å and half at 8.20 Å)", "energy_meV_per_magnetic_atom": -0.9}, {"order": "spins opposed in all of the U–U pairs at 8.01 Å and all at 8.20 Å", "energy_meV_per_magnetic_atom": -0.7}, {"order": "spins opposed in all of the U–U pairs at 8.01 Å and none at 8.20 Å", "energy_meV_per_magnetic_atom": -0.6}, {"order": "spins opposed in none of the U–U pairs at 8.01 Å and all at 8.20 Å", "energy_meV_per_magnetic_atom": -0.5}, {"order": "parallel spins", "energy_meV_per_magnetic_atom": 0}]}, "ground_state": {"method": "r²SCAN+U", "program": "dft", "energy_above_hull_meV_per_atom": 22}, "notes_on_the_results": {"notes": ["A second start reached a lower form with another magnetic state, so the kind of order isn't decided.", "By their coarse meshes of k-points, the list's energies can be several meV off.", "Started from a learned potential's guess instead, DFT relaxes the crystal into another form, with space group P-1 and 42.92 Å³ per atom, which is 14 meV per atom lower, and which the energy above the hull doesn't count. That form is ferromagnetic, with moments of up to 1.99 μB within atomic spheres.", "The magnetic order is undecided, since the lowest states are too close to rank with confidence. One of them has a net moment of 2.0 μB per formula unit, and the values are for another. Spins are opposed in half of the U–U pairs at 8.01 Å and in half at 8.20 Å. The spins form alternating (1 1 −1) layers, 5.9 Å apart. With its spins parallel, the net moment is 2.00 μB per formula unit, which counts the spin outside the spheres too. The spins lie 8.0 Å or more apart and hardly couple, so they would be paramagnetic at all but the lowest temperatures.", "This is the lowest state found from six collinear starts. The list's distances and energies, per U, are from rougher runs with fewer k-points, on the structure relaxed from parallel spins. With the full k-points, and relaxed only where that promised a gain, this state lies 0.4 meV per U below parallel spins. Relaxing this order promised next to no gain, so its structure is the one to which the parallel start relaxed. The gap depends on the order: in r²SCAN+U and on the same k-points, another state, with a net moment of 2.0 μB per formula unit, has a gap that is 0.14 eV narrower. The list leaves out the state without moments, which lies at +1256.", "The electrons with a U may settle in several states, and this is the lowest that a search found in this cell."]}}